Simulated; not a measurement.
{"formula": "C9H9NO3S", "space_group": "P-1", "property": "effective masses", "method": {"name": "r²SCAN+rVV10 without spin–orbit coupling or phonons, as the bare bands' conductivity masses, averaged over each edge's carriers at 300 K", "program": "The DFT code and BoltzTraP2 26.3.1"}, "notes": ["A carrier's mass is the harmonic mean over directions.", "The distance to the next band is the least at one k-point, among the states within 0.1 eV of the edge.", "A density-of-states mass gives the effective density of states at 300 K, and can lie under the conductivity mass where a band isn't parabolic.", "Values are capped at 50 mₑ. A heavier mass is only rough, and the interpolation's noise can make it far too light.", "Coordinates of k are in the reciprocal axes of the conventional cell.", "The remaining notes are on the crystal's structure and ground state.", "In a crystal of molecules, the gap in r²SCAN+rVV10 was typically 35 to 45% narrower than by G₀W₀ in our tests."], "values": {"electron_mass_mₑ": 5.7, "electron_masses_by_direction_mₑ": {"at 5° from a": 2.1, "at 16° from the normal to the ab plane": 23, "at 23° from [1−1−1]": "over 50"}, "electron_density_of_states_mass_mₑ": 7.3, "effective_density_of_conduction_states_at_300_K_per_cm3": 5e+20, "conduction_bottom_at": "zone-boundary point k = (0.5, 0, 0)", "distance_to_the_next_conduction_band_eV": 0.45, "hole_mass_mₑ": 13, "hole_masses_by_direction_mₑ": {"at 14° from [011]": 9.7, "at 8° from the normal to the bc plane": 13, "at 14° from [01−1]": 16}, "hole_density_of_states_mass_mₑ": 10, "effective_density_of_valence_states_at_300_K_per_cm3": 8.3e+20, "valence_top_at": "zone-boundary point k = (0.5, 0.5, 0)", "distance_to_the_next_valence_band_eV": 0.0}, "structure": {"cell": {"a": 7.27, "b": 8.4, "c": 8.632, "alpha": 67.74, "beta": 69.79, "gamma": 65.26}, "sites": [["C", "2i", 0.1704, 0.2425, 0.4262], ["C", "2i", 0.1951, 0.9964, 0.1126], ["C", "2i", 0.201, 0.4162, 0.2937], ["C", "2i", 0.2374, 0.4303, 0.1115], ["C", "2i", 0.2455, 0.2906, 0.0534], ["C", "2i", 0.2638, 0.5908, 0.9905], ["C", "2i", 0.2758, 0.3181, 0.8773], ["C", "2i", 0.2937, 0.6174, 0.8171], ["C", "2i", 0.2996, 0.4796, 0.7611], ["H", "2i", 0.0066, 0.2538, 0.4604], ["H", "2i", 0.0602, 0.0666, 0.0548], ["H", "2i", 0.1678, 0.8844, 0.2234], ["H", "2i", 0.2214, 0.2173, 0.5407], ["H", "2i", 0.2623, 0.6931, 0.0388], ["H", "2i", 0.2828, 0.2125, 0.8308], ["H", "2i", 0.3313, 0.9422, 0.0185], ["H", "2i", 0.3144, 0.7422, 0.7257], ["H", "2i", 0.3242, 0.4973, 0.625], ["O", "2i", 0.1901, 0.5383, 0.3436], ["O", "2i", 0.2522, 0.8943, 0.4528], ["O", "2i", 0.4697, 0.9682, 0.6993], ["N", "2i", 0.221, 0.1269, 0.1698], ["S", "2i", 0.3127, 0.0509, 0.3458]], "relaxed_in": "r²SCAN+rVV10", "starting_structure": "a measured one from the Crystallography Open Database"}, "ground_state": {"method": "r²SCAN+rVV10", "program": "dft", "energy_above_hull_meV_per_atom": 250, "magnetic_order": "none"}, "notes_on_the_results": {"notes": ["Electrons, whose edge lies at the zone-boundary point k = (0.5, 0, 0): 2.14 mₑ at 5° from a, 22.9 at 16° from the normal to the ab plane and 57 at 23° from [1−1−1], with a harmonic mean of 5.69. Their density-of-states mass, with all bands and valleys, is 7.32 mₑ. At the edge's own wavevector, the next band lies 0.63 eV higher. Among the states within 0.1 eV of the edge, that vertical distance falls to about 0.45 eV.", "The remaining notes are on the crystal's structure and ground state.", "Its volume ends 6% smaller than in the measured structure from which it began. The calculation leaves out thermal and zero-point expansion."], "on_the_method": {"known_error": "We have no test on crystals of molecules or on bands as narrow as its electrons' and holes', whose masses depend strongly on the functional, and whose real carriers often hop as small polarons."}}, "run_times": {"this_property": ["r²SCAN+rVV10 single point with band energies, 5 runs (46 atoms, 24 k-points): from 10 s (bands at 76 k-points) to 82 s (bands at 162 k-points) on 16 vCPUs, summing to 2.7 min.", "BoltzTraP2, band interpolation and Boltzmann transport (46 atoms, 5 bands, 500 irreducible k-points): 8 s on 4 vCPUs (AMD EPYC).", "Together these used 43 vCPU-minutes."]}}